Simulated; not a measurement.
{"series": "Core levels of the products of the adsorption of ClF3 on the close-packed faces of bare metals", "what_changes": "the metal", "about": "These values are gathered from the members' own records, and the series may have further members that aren't given here. A pair of members is compared in the methods that have both. The methods disagree on it if two put it in opposite orders, each by more than any stated margin, and it's otherwise too close to tell if one is within that margin. Signs are counted likewise. A percentage is null where the mean size is within the margin. Agreement between methods doesn't show that they're right.", "quantities": [{"quantity": "Cl 2p3/2 binding energy from the Fermi level, in eV", "methods_and_checks": ["Plane-wave PAW DFT in VASP 6.6.1, as the difference of total energies with and without a core hole, corrected on a surface for the hole's periodic images. Each functional takes the same structure, which r²SCAN+rVV10 in our DFT code relaxed, mostly from a learned potential's proposal. Each element's binding energies are tied to one measured line, so the functionals' agreement on their size shows little, and it's their changes between members that test them. The runs have a frozen core, and on our test molecules r²SCAN's 2p shifts of Al, Si, P and S were on average 6 to 7% larger than all-electron PySCF's, by up to 0.6 eV, and some metals' were off by as large a share or more. A small shift whose initial- and final-state parts nearly cancel can be off by a larger one. A member with unlike atoms of an element gives the sort that its note names. Unless the quantity names an element, that atom can be of another element from one member to the next, as the one that binds comes first. Outside metals each face has its own zero, its vacuum level, so a change of binding energy between faces includes that of their potentials, and spectra wouldn't show it as it stands. Members can differ in their site and coverage, and their own records have the known errors."], "members": [{"member": "bare Al(111)", "note": "2p3/2 of Cl, bonded to 2 Al of the surface; its sort is unchecked against measurements", "r²SCAN": 199.31, "RPBE": 199.26, "PBEsol": 199.31}, {"member": "bare Co(0001)", "note": "2p3/2 of Cl, bonded to 3 Co of the surface; its sort is unchecked against measurements", "r²SCAN": 198.53, "RPBE": 198.62, "PBEsol": 198.64}, {"member": "bare Mo(110)", "note": "2p3/2 of Cl, bonded to 3 Mo of the surface; its sort is unchecked against measurements", "r²SCAN": 199.39, "RPBE": 199.43, "PBEsol": 199.46}, {"member": "bare Ru(0001)", "note": "2p3/2 of Cl, bonded to 3 Ru of the surface; its sort is unchecked against measurements", "r²SCAN": 198.86, "RPBE": 198.95, "PBEsol": 199.0}, {"member": "bare Rh(111)", "note": "2p3/2 of Cl, bonded to 3 Rh of the surface; its sort is unchecked against measurements", "r²SCAN": 198.58, "RPBE": 198.67, "PBEsol": 198.72}, {"member": "bare Pd(111)", "note": "2p3/2 of Cl, bonded to 3 Pd of the surface; its sort is unchecked against measurements", "r²SCAN": 197.99, "RPBE": 198.11, "PBEsol": 198.15}, {"member": "bare Ta(110)", "note": "2p3/2 of Cl, bonded to 3 Ta of the surface; its own record has a doubt; its sort is unchecked against measurements", "r²SCAN": 199.67, "RPBE": 199.7, "PBEsol": 199.72}, {"member": "bare W(110)", "note": "2p3/2 of Cl, bonded to 3 W of the surface; its sort is unchecked against measurements", "r²SCAN": 199.64, "RPBE": 199.67, "PBEsol": 199.7}, {"member": "bare Ir(111)", "note": "2p3/2 of Cl, bonded to 3 Ir of the surface; its sort is unchecked against measurements", "r²SCAN": 198.72, "RPBE": 198.84, "PBEsol": 198.91}, {"member": "bare Pt(111)", "note": "2p3/2 of Cl in ClF, bonded to F, and to Pt of the surface; its sort is unchecked against measurements", "r²SCAN": 199.46, "RPBE": 199.44, "PBEsol": 199.48}], "agreement": {"margin": 0.1, "all methods": {"on_each_member's_sign": {"agree": 10, "disagree": 0}, "on_each_pair's_order": {"agree": 40, "disagree": 0, "too_close_to_tell": 5}}, "RPBE against r²SCAN": {"on_each_member's_sign": {"agree": 10, "disagree": 0}, "on_each_pair's_order": {"agree": 41, "disagree": 0, "too_close_to_tell": 4}, "mean_difference": 0.054, "mean_absolute_difference_as_percent_of_the_mean_size": 0.0, "mean_absolute_difference_in_changes_between_members_as_percent_of_their_mean_size": 10.2}, "PBEsol against r²SCAN": {"on_each_member's_sign": {"agree": 10, "disagree": 0}, "on_each_pair's_order": {"agree": 40, "disagree": 0, "too_close_to_tell": 5}, "mean_difference": 0.094, "mean_absolute_difference_as_percent_of_the_mean_size": 0.0, "mean_absolute_difference_in_changes_between_members_as_percent_of_their_mean_size": 11.5}}}, {"quantity": "shift from free ClF3's Cl bonded to 3 F, in eV", "methods_and_checks": ["Plane-wave PAW DFT in VASP 6.6.1, as the difference of total energies with and without a core hole, corrected on a surface for the hole's periodic images. Each functional takes the same structure, which r²SCAN+rVV10 in our DFT code relaxed, mostly from a learned potential's proposal. Each element's binding energies are tied to one measured line, so the functionals' agreement on their size shows little, and it's their changes between members that test them. The runs have a frozen core, and on our test molecules r²SCAN's 2p shifts of Al, Si, P and S were on average 6 to 7% larger than all-electron PySCF's, by up to 0.6 eV, and some metals' were off by as large a share or more. A small shift whose initial- and final-state parts nearly cancel can be off by a larger one. A member with unlike atoms of an element gives the sort that its note names. Unless the quantity names an element, that atom can be of another element from one member to the next, as the one that binds comes first. Outside metals each face has its own zero, its vacuum level, so a change of binding energy between faces includes that of their potentials, and spectra wouldn't show it as it stands. Members can differ in their site and coverage, and their own records have the known errors."], "members": [{"member": "bare Al(111)", "note": "2p3/2 of Cl, bonded to 2 Al of the surface; counted from free ClF3's Cl bonded to 3 F; its sort is unchecked against measurements", "r²SCAN": -9.41, "RPBE": -9.26, "PBEsol": -9.17}, {"member": "bare Co(0001)", "note": "2p3/2 of Cl, bonded to 3 Co of the surface; counted from free ClF3's Cl bonded to 3 F; its sort is unchecked against measurements", "r²SCAN": -9.24, "RPBE": -9.09, "PBEsol": -8.84}, {"member": "bare Mo(110)", "note": "2p3/2 of Cl, bonded to 3 Mo of the surface; counted from free ClF3's Cl bonded to 3 F; its sort is unchecked against measurements", "r²SCAN": -8.76, "RPBE": -8.61, "PBEsol": -8.38}, {"member": "bare Ru(0001)", "note": "2p3/2 of Cl, bonded to 3 Ru of the surface; counted from free ClF3's Cl bonded to 3 F; its sort is unchecked against measurements", "r²SCAN": -8.88, "RPBE": -8.67, "PBEsol": -8.4}, {"member": "bare Rh(111)", "note": "2p3/2 of Cl, bonded to 3 Rh of the surface; counted from free ClF3's Cl bonded to 3 F; its sort is unchecked against measurements", "r²SCAN": -9.08, "RPBE": -8.85, "PBEsol": -8.57}, {"member": "bare Pd(111)", "note": "2p3/2 of Cl, bonded to 3 Pd of the surface; counted from free ClF3's Cl bonded to 3 F; its sort is unchecked against measurements", "r²SCAN": -9.52, "RPBE": -9.31, "PBEsol": -9.03}, {"member": "bare Ta(110)", "note": "2p3/2 of Cl, bonded to 3 Ta of the surface; counted from free ClF3's Cl bonded to 3 F; its own record has a doubt; its sort is unchecked against measurements", "r²SCAN": -8.23, "RPBE": -8.13, "PBEsol": -7.98}, {"member": "bare W(110)", "note": "2p3/2 of Cl, bonded to 3 W of the surface; counted from free ClF3's Cl bonded to 3 F; its sort is unchecked against measurements", "r²SCAN": -8.24, "RPBE": -8.13, "PBEsol": -7.97}, {"member": "bare Ir(111)", "note": "2p3/2 of Cl, bonded to 3 Ir of the surface; counted from free ClF3's Cl bonded to 3 F; its sort is unchecked against measurements", "r²SCAN": -8.5, "RPBE": -8.3, "PBEsol": -8.03}, {"member": "bare Pt(111)", "note": "2p3/2 of Cl in ClF, bonded to F, and to Pt of the surface; counted from free ClF3's Cl bonded to 3 F; its sort is unchecked against measurements", "r²SCAN": -7.54, "RPBE": -7.51, "PBEsol": -7.26}], "agreement": {"margin": 0.1, "all methods": {"on_each_member's_sign": {"agree": 10, "disagree": 0}, "on_each_pair's_order": {"agree": 40, "disagree": 1, "too_close_to_tell": 4}}, "RPBE against r²SCAN": {"on_each_member's_sign": {"agree": 10, "disagree": 0}, "on_each_pair's_order": {"agree": 42, "disagree": 0, "too_close_to_tell": 3}, "mean_difference": 0.154, "mean_absolute_difference_as_percent_of_the_mean_size": 1.8, "mean_absolute_difference_in_changes_between_members_as_percent_of_their_mean_size": 9.8}, "PBEsol against r²SCAN": {"on_each_member's_sign": {"agree": 10, "disagree": 0}, "on_each_pair's_order": {"agree": 40, "disagree": 1, "too_close_to_tell": 4}, "mean_difference": 0.377, "mean_absolute_difference_as_percent_of_the_mean_size": 4.3, "mean_absolute_difference_in_changes_between_members_as_percent_of_their_mean_size": 17.5}}}, {"quantity": "F 1s binding energy from the Fermi level, in eV", "methods_and_checks": ["Plane-wave PAW DFT in VASP 6.6.1, as the difference of total energies with and without a core hole, corrected on a surface for the hole's periodic images. Each functional takes the same structure, which r²SCAN+rVV10 in our DFT code relaxed, mostly from a learned potential's proposal. Each element's binding energies are tied to one measured line, so the functionals' agreement on their size shows little, and it's their changes between members that test them. The runs have a frozen core, and on our test molecules r²SCAN's 2p shifts of Al, Si, P and S were on average 6 to 7% larger than all-electron PySCF's, by up to 0.6 eV, and some metals' were off by as large a share or more. A small shift whose initial- and final-state parts nearly cancel can be off by a larger one. A member with unlike atoms of an element gives the sort that its note names. Unless the quantity names an element, that atom can be of another element from one member to the next, as the one that binds comes first. Outside metals each face has its own zero, its vacuum level, so a change of binding energy between faces includes that of their potentials, and spectra wouldn't show it as it stands. Members can differ in their site and coverage, and their own records have the known errors."], "members": [{"member": "bare Al(111)", "note": "1s of F, bonded to 2 Al of the surface; its sort is unchecked against measurements", "r²SCAN": 685.6, "RPBE": 685.47, "PBEsol": 685.61}, {"member": "bare Co(0001)", "note": "1s of F, bonded to 3 Co of the surface; its sort is unchecked against measurements", "r²SCAN": 683.72, "RPBE": 683.73, "PBEsol": 683.84}, {"member": "bare Mo(110)", "note": "1s of F, bonded to 3 Mo of the surface; its sort is unchecked against measurements", "r²SCAN": 684.63, "RPBE": 684.59, "PBEsol": 684.72}, {"member": "bare Ru(0001)", "note": "1s of F, bonded to 3 Ru of the surface; its sort is unchecked against measurements", "r²SCAN": 683.18, "RPBE": 683.21, "PBEsol": 683.34}, {"member": "bare Rh(111)", "note": "1s of F, bonded to 3 Rh of the surface; its sort is unchecked against measurements", "r²SCAN": 682.62, "RPBE": 682.67, "PBEsol": 682.79}, {"member": "bare Pd(111)", "note": "1s of F, bonded to 3 Pd of the surface; its sort is unchecked against measurements", "r²SCAN": 681.87, "RPBE": 681.94, "PBEsol": 682.05}, {"member": "bare Ta(110)", "note": "1s of F, bonded to 3 Ta of the surface; its own record has a doubt; its sort is unchecked against measurements", "r²SCAN": 685.46, "RPBE": 685.4, "PBEsol": 685.53}, {"member": "bare W(110)", "note": "1s of F, bonded to 3 W of the surface; its sort is unchecked against measurements", "r²SCAN": 684.79, "RPBE": 684.76, "PBEsol": 684.87}, {"member": "bare Ir(111)", "note": "1s of F, bonded to Ir of the surface; its sort is unchecked against measurements", "r²SCAN": 681.78, "RPBE": 681.91, "PBEsol": 681.99}, {"member": "bare Pt(111)", "note": "1s of F, bonded to Pt of the surface; the mean of 1 at 681.36 and 1 at 681.93 in r²SCAN; its sort is unchecked against measurements", "r²SCAN": 681.65, "RPBE": 681.74, "PBEsol": 681.82}], "agreement": {"margin": 0.1, "all methods": {"on_each_member's_sign": {"agree": 10, "disagree": 0}, "on_each_pair's_order": {"agree": 43, "disagree": 0, "too_close_to_tell": 2}}, "RPBE against r²SCAN": {"on_each_member's_sign": {"agree": 10, "disagree": 0}, "on_each_pair's_order": {"agree": 43, "disagree": 0, "too_close_to_tell": 2}, "mean_difference": 0.012, "mean_absolute_difference_as_percent_of_the_mean_size": 0.0, "mean_absolute_difference_in_changes_between_members_as_percent_of_their_mean_size": 5.1}, "PBEsol against r²SCAN": {"on_each_member's_sign": {"agree": 10, "disagree": 0}, "on_each_pair's_order": {"agree": 43, "disagree": 0, "too_close_to_tell": 2}, "mean_difference": 0.126, "mean_absolute_difference_as_percent_of_the_mean_size": 0.0, "mean_absolute_difference_in_changes_between_members_as_percent_of_their_mean_size": 4.0}}}, {"quantity": "shift from free ClF3's F bonded to Cl, in eV", "methods_and_checks": ["Plane-wave PAW DFT in VASP 6.6.1, as the difference of total energies with and without a core hole, corrected on a surface for the hole's periodic images. Each functional takes the same structure, which r²SCAN+rVV10 in our DFT code relaxed, mostly from a learned potential's proposal. Each element's binding energies are tied to one measured line, so the functionals' agreement on their size shows little, and it's their changes between members that test them. The runs have a frozen core, and on our test molecules r²SCAN's 2p shifts of Al, Si, P and S were on average 6 to 7% larger than all-electron PySCF's, by up to 0.6 eV, and some metals' were off by as large a share or more. A small shift whose initial- and final-state parts nearly cancel can be off by a larger one. A member with unlike atoms of an element gives the sort that its note names. Unless the quantity names an element, that atom can be of another element from one member to the next, as the one that binds comes first. Outside metals each face has its own zero, its vacuum level, so a change of binding energy between faces includes that of their potentials, and spectra wouldn't show it as it stands. Members can differ in their site and coverage, and their own records have the known errors."], "members": [{"member": "bare Al(111)", "note": "1s of F, bonded to 2 Al of the surface; counted from free ClF3's F bonded to Cl (the mean of 3 such atoms, at 693.16 eV in r²SCAN, which lie from 692.35 to 694.77); its sort is unchecked against measurements", "r²SCAN": -3.49, "RPBE": -3.56, "PBEsol": -3.47}, {"member": "bare Co(0001)", "note": "1s of F, bonded to 3 Co of the surface; counted from free ClF3's F bonded to Cl (the mean of 3 such atoms, at 693.16 eV in r²SCAN, which lie from 692.35 to 694.77); its sort is unchecked against measurements", "r²SCAN": -4.43, "RPBE": -4.48, "PBEsol": -4.23}, {"member": "bare Mo(110)", "note": "1s of F, bonded to 3 Mo of the surface; counted from free ClF3's F bonded to Cl (the mean of 3 such atoms, at 693.16 eV in r²SCAN, which lie from 692.35 to 694.77); its sort is unchecked against measurements", "r²SCAN": -3.89, "RPBE": -3.96, "PBEsol": -3.71}, {"member": "bare Ru(0001)", "note": "1s of F, bonded to 3 Ru of the surface; counted from free ClF3's F bonded to Cl (the mean of 3 such atoms, at 693.16 eV in r²SCAN, which lie from 692.35 to 694.77); its sort is unchecked against measurements", "r²SCAN": -4.94, "RPBE": -4.91, "PBEsol": -4.66}, {"member": "bare Rh(111)", "note": "1s of F, bonded to 3 Rh of the surface; counted from free ClF3's F bonded to Cl (the mean of 3 such atoms, at 693.16 eV in r²SCAN, which lie from 692.35 to 694.77); its sort is unchecked against measurements", "r²SCAN": -5.41, "RPBE": -5.36, "PBEsol": -5.1}, {"member": "bare Pd(111)", "note": "1s of F, bonded to 3 Pd of the surface; counted from free ClF3's F bonded to Cl (the mean of 3 such atoms, at 693.16 eV in r²SCAN, which lie from 692.35 to 694.77); its sort is unchecked against measurements", "r²SCAN": -6.01, "RPBE": -5.98, "PBEsol": -5.73}, {"member": "bare Ta(110)", "note": "1s of F, bonded to 3 Ta of the surface; counted from free ClF3's F bonded to Cl (the mean of 3 such atoms, at 693.16 eV in r²SCAN, which lie from 692.35 to 694.77); its own record has a doubt; its sort is unchecked against measurements", "r²SCAN": -2.81, "RPBE": -2.93, "PBEsol": -2.77}, {"member": "bare W(110)", "note": "1s of F, bonded to 3 W of the surface; counted from free ClF3's F bonded to Cl (the mean of 3 such atoms, at 693.16 eV in r²SCAN, which lie from 692.35 to 694.77); its sort is unchecked against measurements", "r²SCAN": -3.45, "RPBE": -3.55, "PBEsol": -3.39}, {"member": "bare Ir(111)", "note": "1s of F, bonded to Ir of the surface; counted from free ClF3's F bonded to Cl (the mean of 3 such atoms, at 693.16 eV in r²SCAN, which lie from 692.35 to 694.77); its sort is unchecked against measurements", "r²SCAN": -5.82, "RPBE": -5.73, "PBEsol": -5.54}, {"member": "bare Pt(111)", "note": "1s of F, bonded to Pt of the surface; the mean of 1 at -6.02 and 1 at -5.44 in r²SCAN; counted from free ClF3's F bonded to Cl (the mean of 3 such atoms, at 693.16 eV in r²SCAN, which lie from 692.35 to 694.77); its sort is unchecked against measurements", "r²SCAN": -5.73, "RPBE": -5.72, "PBEsol": -5.51}], "agreement": {"margin": 0.1, "all methods": {"on_each_member's_sign": {"agree": 10, "disagree": 0}, "on_each_pair's_order": {"agree": 43, "disagree": 0, "too_close_to_tell": 2}}, "RPBE against r²SCAN": {"on_each_member's_sign": {"agree": 10, "disagree": 0}, "on_each_pair's_order": {"agree": 43, "disagree": 0, "too_close_to_tell": 2}, "mean_difference": -0.02, "mean_absolute_difference_as_percent_of_the_mean_size": 1.3, "mean_absolute_difference_in_changes_between_members_as_percent_of_their_mean_size": 6.2}, "PBEsol against r²SCAN": {"on_each_member's_sign": {"agree": 10, "disagree": 0}, "on_each_pair's_order": {"agree": 43, "disagree": 0, "too_close_to_tell": 2}, "mean_difference": 0.187, "mean_absolute_difference_as_percent_of_the_mean_size": 4.1, "mean_absolute_difference_in_changes_between_members_as_percent_of_their_mean_size": 9.3}}}, {"quantity": "shift from the substrate's own line, of a surface atom that the species has changed, in eV", "methods_and_checks": ["Plane-wave PAW DFT in VASP 6.6.1, as the difference of total energies with and without a core hole, corrected on a surface for the hole's periodic images. Each functional takes the same structure, which r²SCAN+rVV10 in our DFT code relaxed, mostly from a learned potential's proposal. Each element's binding energies are tied to one measured line, so the functionals' agreement on their size shows little, and it's their changes between members that test them. The runs have a frozen core, and on our test molecules r²SCAN's 2p shifts of Al, Si, P and S were on average 6 to 7% larger than all-electron PySCF's, by up to 0.6 eV, and some metals' were off by as large a share or more. A small shift whose initial- and final-state parts nearly cancel can be off by a larger one. A member with unlike atoms of an element gives the sort that its note names. Unless the quantity names an element, that atom can be of another element from one member to the next, as the one that binds comes first. Outside metals each face has its own zero, its vacuum level, so a change of binding energy between faces includes that of their potentials, and spectra wouldn't show it as it stands. Members can differ in their site and coverage, and their own records have the known errors."], "members": [{"member": "bare Al(111)", "note": "2p3/2 of surface Al bonded to 2 Al, and to 3 F and Cl of the species; its sort is unchecked against measurements", "r²SCAN": 1.85, "RPBE": 1.78, "PBEsol": 1.69}, {"member": "bare Co(0001)", "note": "2p3/2 of surface Co bonded to 9 Co, and to F of the species; its own record has a doubt; its sort is unchecked against measurements", "r²SCAN": -0.08, "RPBE": -0.16, "PBEsol": -0.17}, {"member": "bare Mo(110)", "note": "3d5/2 of surface Mo bonded to 10 Mo, and to F of the species; its sort is unchecked against measurements", "r²SCAN": -0.03, "RPBE": -0.05, "PBEsol": -0.05}, {"member": "bare Ru(0001)", "note": "3d5/2 of surface Ru bonded to 9 Ru, and to F of the species; its sort is unchecked against measurements", "r²SCAN": -0.27, "RPBE": -0.26, "PBEsol": -0.23}, {"member": "bare Rh(111)", "note": "3d5/2 of surface Rh bonded to 9 Rh, and to F of the species; its sort is unchecked against measurements", "r²SCAN": -0.31, "RPBE": -0.32, "PBEsol": -0.31}, {"member": "bare Pd(111)", "note": "3d5/2 of surface Pd bonded to 9 Pd, and to F of the species; its sort is unchecked against measurements", "r²SCAN": -0.26, "RPBE": -0.27, "PBEsol": -0.27}, {"member": "bare Ta(110)", "note": "4f7/2 of surface Ta bonded to 10 Ta, and to 2 F of the species; its own record has a doubt; its sort is unchecked against measurements", "r²SCAN": 0.86, "RPBE": 0.82, "PBEsol": 0.82}, {"member": "bare W(110)", "note": "4f7/2 of surface W bonded to 10 W, and to F of the species; its sort is unchecked against measurements", "r²SCAN": -0.02, "RPBE": -0.02, "PBEsol": -0.01}, {"member": "bare Ir(111)", "note": "4f7/2 of surface Ir bonded to 9 Ir, and to F of the species; its sort is unchecked against measurements", "r²SCAN": 0.13, "RPBE": 0.13, "PBEsol": 0.14}, {"member": "bare Pt(111)", "note": "4f7/2 of surface Pt bonded to 9 Pt, and to F of the species; its sort is unchecked against measurements", "r²SCAN": 0.21, "RPBE": 0.15, "PBEsol": 0.15}], "agreement": {"margin": 0.1, "all methods": {"on_each_member's_sign": {"agree": 7, "disagree": 0, "too_close_to_tell": 3}, "on_each_pair's_order": {"agree": 36, "disagree": 0, "too_close_to_tell": 9}}, "RPBE against r²SCAN": {"on_each_member's_sign": {"agree": 7, "disagree": 0, "too_close_to_tell": 3}, "on_each_pair's_order": {"agree": 37, "disagree": 0, "too_close_to_tell": 8}, "mean_difference": -0.028, "mean_absolute_difference_as_percent_of_the_mean_size": 7.5, "mean_absolute_difference_in_changes_between_members_as_percent_of_their_mean_size": 5.6}, "PBEsol against r²SCAN": {"on_each_member's_sign": {"agree": 7, "disagree": 0, "too_close_to_tell": 3}, "on_each_pair's_order": {"agree": 36, "disagree": 0, "too_close_to_tell": 9}, "mean_difference": -0.032, "mean_absolute_difference_as_percent_of_the_mean_size": 10.9, "mean_absolute_difference_in_changes_between_members_as_percent_of_their_mean_size": 9.8}}}]}